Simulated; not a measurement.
{"formula": "Ag2PdCl4", "space_group": "Cmce", "property": "dielectric response", "method": {"name": "r²SCAN perturbation theory, at 0 K", "program": "dft", "known_error": "In our tests against measurements, in r²SCAN, electronic permittivities under 5, in transition metals' compounds, were typically 10% off (4 crystals), and static ones under 20 were 4% off (85, mostly measured at room temperature)."}, "notes": ["In our tests on crystals that have gaps under 1.5 eV and no Pb or Bi, the electronic permittivity was up to 40% off.", "The indices and the reflectance, at normal incidence, hold well below the gap and above the vibrations, and the polarisability is by Clausius and Mossotti's relation. A single permittivity is a mean over directions, and the single index and the reflectance follow from the mean electronic permittivity. The principal indices are listed lowest first, and the birefringence is their spread.", "Tensors have x along a and y in the plane of a and b, and a Born tensor is that of the atom at its site's listed position, with a row for each direction of the field. An element's sites are numbered in the structure's order.", "The listed frequencies are harmonic, at Γ and transverse, with each degenerate set given once. Stability away from Γ wasn't calculated.", "The remaining notes are on the crystal's structure and ground state.", "r²SCAN puts Cu's and Ag's filled d levels too high, so such a compound's gap is typically 1 to 2 eV too narrow, and can close."], "caution": "Some of these results are doubtful; see the notes after them.", "structure": {"cell": {"a": 10.109, "b": 8.076, "c": 8.1}, "sites": [["Ag", "8e", 0.25, 0.2247, 0.25], ["Pd", "4a", 0, 0, 0], ["Cl", "8d", 0.2295, 0, 0], ["Cl", "8f", 0, 0.1957, 0.7907]], "relaxed_in": "r²SCAN", "starting_structure": "a measured one from the Crystallography Open Database"}, "values": {"static_permittivity": 10.6, "electronic_permittivity": 4.76, "ionic_permittivity": 5.82, "refractive_index": 2.18, "principal_refractive_indices": [2.154, 2.189, 2.202], "birefringence": 0.048, "reflectance_below_the_gap": 0.138, "electronic_polarisability_Å3_per_formula_unit": 22.0, "static_permittivity_tensor": [[7.21, 0, 0], [0, 9.23, 0], [0, 0, 15.3]], "electronic_permittivity_tensor": [[4.64, 0, 0], [0, 4.79, 0], [0, 0, 4.85]], "born_charges_e": [{"site": "Ag", "mean": 1.39, "tensor": [[1.36, 0, -0.08], [0, 1.41, 0], [-0.2, 0, 1.4]]}, {"site": "Pd", "mean": 0.75, "tensor": [[1.03, 0, 0], [0, 0.55, -1.04], [0, -0.88, 0.68]]}, {"site": "Cl1", "mean": -0.92, "tensor": [[-1.17, 0, 0], [0, -0.79, -0.3], [0, -0.23, -0.79]]}, {"site": "Cl2", "mean": -0.85, "tensor": [[-0.71, 0, 0], [0, -0.89, 0.56], [0, 0.48, -0.96]]}], "infrared_active_frequencies_cm-1": [28, 52, 52, 55, 74, 82, 105, 120, 122, 149, 162, 171, 185, 238, 313, 317, 318], "permittivity_that_each_adds": [2.55, 0.11, 0.66, 0.91, 0.38, 0.62, 0.01, 0.0, 0.04, 0.07, 0.04, 0.08, 0.09, 0.05, 0.08, 0.06, 0.06], "other_optical_frequencies_cm-1": [19, 42, 43, 45, 53, 55, 59, 59, 75, 82, 101, 101, 149, 168, 216, 226, 227, 265, 266, 285, 293, 314], "highest_polar_longitudinal_frequency_cm-1": 325}, "ground_state": {"method": "r²SCAN", "program": "dft", "energy_above_hull_meV_per_atom": 2, "magnetic_order": "none"}, "notes_on_the_results": {"notes": ["The least direct gap is only 1.27 eV in r²SCAN, whose gaps are usually too narrow, so the electronic permittivity and the figures that grow with it may be too large. In our tests r²SCAN's ε∞ was 7% above measurement in GaAs, but 29% in Cu₂O, whose band edge has d states.", "Of the 5.82 that the ions add to the mean permittivity, 2.55 comes from the vibration at 28 cm⁻¹ (kinetic energy 46% Ag, 30% Cl and 23% Pd), 0.91 from that at 55 cm⁻¹ (40% Cl, 30% Pd and 30% Ag) and 0.66 from that at 52 cm⁻¹ (45% Cl, 33% Pd and 22% Ag). The polar vibrations' mean frequency, weighted by what each adds and taken over inverse squares, is 38 cm⁻¹.", "The lowest optical vibration's kinetic energy is 88% Ag and 12% Cl, and the highest one's 58% Cl and 42% Pd.", "The lowest frequency is too near zero to tell whether the crystal would distort, since for such a vibration a real one under 20 cm⁻¹ can't be told from an imaginary one.", "The structure's symmetry forbids piezoelectricity."]}, "run_times": {"this_property": ["r²SCAN DFPT Γ-point phonons, permittivity and Born charges with their ground state (14 atoms, 72 k-points, further k-points of its own for the field's response): 1.7 min on 16 vCPUs (Intel Xeon)."]}}